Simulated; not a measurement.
{"formula": "YTiSbO6", "space_group": "P312", "property": "band gap", "method": {"name": "HSE06, without phonons or spin–orbit coupling, but for the values that name the coupling", "program": "dft", "known_error": "In our tests on 35 oxides of early transition metals to which it gave over 4 eV, HSE06's gap was always wider than the measured one, mostly an edge of absorption, by 1.0 eV on average."}, "notes": ["HSE06's band edges were sought on its k-mesh, at points where the ground state's bands lie at or near their edges, and where its own levels pointed to a narrower gap. So a place that symmetry doesn't fix is usually taken from those bands, and is only rough.", "The change that spin–orbit coupling makes to the gap is from HSE06 made self-consistent with it.", "Coordinates of k are in the reciprocal axes of the conventional cell."], "values": {"band_gap_eV": 4.64, "gap_type": "indirect", "valence_top_at": "near k = (0.33, 0, 0)", "conduction_bottom_at": "Γ", "least_direct_gap_eV": 4.79, "least_direct_gap_at": "Γ", "band_gap_with_spin_orbit_eV": 4.64, "least_direct_gap_with_spin_orbit_eV": 4.79}, "structure": {"cell": {"a": 5.17, "c": 4.86}, "sites": [["Y", "1a", 0, 0, 0], ["Ti", "1d", "1/3", "2/3", 0.5], ["Sb", "1f", "2/3", "1/3", 0.5], ["O", "6l", 0.002, 0.3625, 0.2784]], "relaxed_in": "r²SCAN", "starting_structure": "a calculated one, made by putting other elements into a structure from the Materials Project or the Crystallography Open Database and relaxing it with the learned potential PET-OMat"}, "ground_state": {"method": "r²SCAN", "program": "dft", "energy_above_hull_meV_per_atom": 20, "band_gap_eV": 3.4, "band_gap_with_spin_orbit_eV": 3.4, "magnetic_order": "none"}, "run_times": {"this_property": ["HSE06 single point with band energies, 2 runs (9 atoms, 4×4×4 k-mesh): 7 s (bands at 1 k-point) and 24 s (bands at 3 k-points) on 16 vCPUs.", "HSE06+SOC single point with band energies (9 atoms, 4×4×4 k-mesh, bands at 1 k-point): 52 s on 16 vCPUs (AMD EPYC 9R45).", "Together these used 22 vCPU-minutes."]}}